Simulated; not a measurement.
{"formula": "AgGaS2", "space_group": "I-42d", "property": "the optical frequencies, with the atoms that move in each", "method": {"name": "lattice dynamics at Γ, starting from the crystal as relaxed in HSE06+D3", "program": "our DFT code", "run_in": "HSE06+D3", "as_run": ["Our DFT code calculated the vibrations at Γ by perturbation theory in HSE06+D3, for the relaxed crystal. The force constants come from a coarser k-mesh than usual, and are corrected by the change that r²SCAN shows between the two."], "in_general": "The harmonic frequencies at the zone centre of the primitive cell are calculated in the ground state's own method and magnetic order, for a metal or an insulator. They leave out the longitudinal shift, anharmonicity and the rest of the zone, so they can't show that a crystal is stable. Against 15 or more crystals' measurements, r²SCAN's and HSE06's highest frequency was typically 2 or 3% off, more if soft. Our DFT code gives the force constants, or VASP the forces on displaced atoms, from which our own scripts take them. The scripts impose the crystal's symmetry and the acoustic sum rule, and find the modes."}, "notes": ["Our DFT code calculated the vibrations at Γ by perturbation theory in HSE06+D3, for the relaxed crystal. The force constants come from a coarser k-mesh than usual, and are corrected by the change that r²SCAN shows between the two."], "values": {"lowest_optical_vibration_at_Γ_in_cm⁻¹": 34, "highest_vibration_at_Γ_without_the_longitudinal_shift_in_cm⁻¹": 383}, "structure": {"cell": {"a": 5.701, "c": 10.267}, "sites": [["Ag", "4a", 0, 0, 0], ["Ga", "4b", 0, 0, 0.5], ["S", "8d", 0.2882, 0.25, 0.125]], "relaxed_in": "HSE06+D3", "starting_structure": "a measured one from the Crystallography Open Database"}, "notes_on_the_results": {"notes": ["Optical vibrations at Γ in cm⁻¹, each with the element that has the largest share of its kinetic energy: 34 (×2, 80% Ag), 62 (91% Ag), 68 (48% Ag), 102 (×2, 47% Ga), 165 (×2, 60% Ga), 196 (74% Ga), 218 (81% S), 233 (×2, 83% S), 255 (100% S), 307 (100% S), 334 (×2, 60% S), 347 (79% S), 379 (100% S), 379 (81% S), 383 (×2, 81% S). In a polar crystal these are the transverse frequencies.", "Each element's frequency in cm⁻¹, if one of its atoms moved in every primitive cell, all in step, with the other atoms held, as a root mean square over sites and directions: Ag 94, Ga 214 and S 294. The root mean square of all the frequencies at Γ, with the three acoustic ones as zero, is 239 cm⁻¹."]}, "run_times": {"this_calculation": ["Our DFT code, HSE06+D3 DFPT Γ-point phonons with their ground state (8 atoms, 32 k-points): 11 min on 16 vCPUs (Intel Xeon).", "Our DFT code, r²SCAN DFPT Γ-point phonons with their ground state (8 atoms, 32 k-points): 98 s on 4 vCPUs (Intel Xeon).", "Our DFT code, r²SCAN DFPT Γ-point phonons with their ground state (8 atoms, 5×5×5 k-mesh): 3.8 min on 16 vCPUs (Intel Xeon).", "Together these used 4.0 vCPU-hours."]}}